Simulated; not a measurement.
{"formula": "Na6Po2O", "space_group": "P-3m1", "property": "electric field gradients and quadrupole couplings", "method": {"name": "r²SCAN", "program": "dft", "known_error": "In our tests on 74 crystals, 83 quadrupole couplings of various elements lay typically 10% from the measured ones, and within 25% four times in five, though small ones can be far off."}, "notes": ["The gradients are for atoms at rest. Vzz is the tensor's principal value of largest size. A coupling is the size of eQVzz/h, for the isotope's tabulated quadrupole moment Q (Stone, IAEA, INDC(NDS)-0833, 2021).", "Spin–orbit coupling is left out, which can move the gradients at and beside Po. In our tests it moved some heavy elements' by next to nothing, and Bi's in Bi₂Se₃ by over half.", "We haven't compared a gradient at Po with measurement, so the known error doesn't cover it.", "The remaining notes are on the crystal's structure and ground state.", "Nearly all the compounds of Po from which the hull is built are copies of like elements' compounds, so a missing competing phase is likelier than usual.", "Without spin–orbit coupling, the gap in r²SCAN of a compound of Pb, Bi or Po can be far wider than the real one, as it is in PbTe and Bi₂Te₃.", "With spin–orbit coupling a gap in r²SCAN is usually too narrow, so it needn't be nearer the real one than the gap without."], "values": {"sites": {"Na": {"Vzz_1e21_V_per_m2": -1.99, "asymmetry": 0.25, "Vzz_axis": "towards a neighbouring O", "isotope": "23Na", "quadrupole_coupling_size_MHz": 5.0, "highest_NQR_line_MHz": 2.52}, "Po": {"Vzz_1e21_V_per_m2": 3.75, "asymmetry": 0.0}, "O": {"Vzz_1e21_V_per_m2": 2.97, "asymmetry": 0.0, "isotope": "17O", "quadrupole_coupling_size_MHz": 1.84, "highest_NQR_line_MHz": 0.551}}}, "structure": {"cell": {"a": 6.908, "c": 5.37}, "sites": [["Na", "6i", 0.164, 0.836, 0.2152], ["Po", "2d", "1/3", "2/3", 0.7185], ["O", "1a", 0, 0, 0]], "relaxed_in": "r²SCAN", "starting_structure": "a guess, made by putting other elements into another crystal's structure, with its cell estimated from like compounds, by learned potentials and a fit to DFT's volumes"}, "ground_state": {"method": "r²SCAN", "program": "dft", "energy_above_hull_meV_per_atom": 13, "magnetic_order": "none"}, "run_times": {"this_property": ["r²SCAN single point with electric field gradients (9 atoms, 243 k-points): 21 s on 4 vCPUs (Intel Xeon)."]}}